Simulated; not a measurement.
{"formula": "HfTiRuIr", "space_group": "F-43m", "property": "Bader charges", "method": {"name": "r²SCAN, with Bader's analysis of the density", "program": "our DFT code", "known_error": "In our tests on over 100 crystals, our DFT code's and VASP's mean charges of an element differed by 0.01 e in the median, and by about 0.3 e at most, in perchlorates, where our DFT code's match a calculation with all the electrons."}, "notes": ["A Bader charge is not an oxidation state: in a salt it's usually smaller, and in an alloy it also counts how the atoms share the space.", "Our own script averages the atoms' charges, and gives any maximum of the density on a bond between two like atoms of a non-metal or metalloid to those atoms.", "Electrons between the atoms, as in an electride, count as an atom's unless the density has a maximum there.", "The values leave out spin–orbit coupling.", "The remaining notes are on the crystal's structure and ground state.", "The magnetic orders were compared without spin–orbit coupling, which is strong on Ru, and can change which is lowest."], "caution": "The crystal's structure or ground state is in some doubt; see the notes after the results.", "structure": {"cell": {"a": 6.34}, "sites": [["Hf", "4a", 0, 0, 0], ["Ti", "4b", 0.5, 0.5, 0.5], ["Ru", "4c", 0.25, 0.25, 0.25], ["Ir", "4d", 0.75, 0.75, 0.75]], "relaxed_in": "r²SCAN", "starting_structure": "a calculated one from the Alexandria database"}, "values": {"mean_charges_e": {"Hf": 1.67, "Ti": 1.5, "Ru": -1.17, "Ir": -1.99}, "mean_basin_volumes_Å3": {"Hf": 12.1, "Ti": 9.5, "Ru": 19.3, "Ir": 22.8}}, "ground_state": {"method": "r²SCAN", "program": "our DFT code", "energy_above_hull_meV_per_atom": 99, "magnetic_order": "ferromagnetic", "kind_of_order_is_decided_in_this_method": false}, "notes_on_the_results": {"notes": ["The remaining notes are on the crystal's structure and ground state.", "The magnetic order is undecided, since the lowest states are too close to rank with confidence. DFT often gives a metal weak moments that the real one lacks, so this one's may not be real."]}, "run_times": {"this_property": ["Our DFT code, r²SCAN single point with Bader charges (4 atoms, 3,456 k-points, spin-polarised): 89 s on 4 vCPUs (Intel Xeon)."]}}